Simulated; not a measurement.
{"formula": "BaMg2Sb2", "space_group": "P-3m1", "property": "doping limits", "method": {"name": "r²SCAN+rVV10 supercells of the charged native defects, at one k-point, corrected for their size, and set against HSE06's band edges", "program": "VASP 6.6.1, with our DFT code for the band edges and the permittivity, and pydefect 0.10.1 for the correction", "known_error": "Where two crystals' limits differed by 0.75 eV or more, the one with the lower value had reached the higher measured carrier density in 26 of 26 p-type pairs, mostly against three oxides, and 36 of 47 n-type ones, and in wide gaps the limits can be too hopeful by 0.7 eV or more."}, "notes": ["The limits are from vacancies of Ba, Mg and Sb; interstitial Ba, Mg and Sb; the antisites Sb on Ba, Sb on Mg, Ba on Sb and Mg on Sb. Net charges are in brackets, with any spin. With its electrons paired, each is taken at its usual charges, or, if it has none, at growing charges of both signs, up to one that is too great for it, and beyond 4 only as far as its ions' full charges lead. Unpaired electrons are tried where one of those states has a level for them. A listed state needn't be the defect's stable one anywhere in the gap, and at a high charge may include carriers that the host traps beside it. The supercell has 50 atoms, and its images lie 11.6 Å apart. There, at one mean-value k-point, away from Γ, VASP relaxed 90 defect structures with PBEsol, and then, with r²SCAN+rVV10, each defect's best at each charge that it held. A relaxation stops, often at its first step in the second functional, once it is predicted to gain under 4 meV more in the first or 8 meV in the second, and that gain is counted. One that runs out of steps may have up to 50 meV left. The size correction (after Kumagai and Oba) uses a static permittivity of 13.7 to 15.5 by axis.", "A limit is the Fermi level at which the first of these native defects costs nothing, and says nothing of whether a dopant dissolves or is shallow.", "The remaining notes are on the crystal's structure and ground state.", "Without spin–orbit coupling, a narrow gap in r²SCAN+rVV10 of a compound of Sb, Te, Hg or Tl can be too wide as well as too narrow.", "With spin–orbit coupling a gap in r²SCAN+rVV10 is usually too narrow, so it needn't be nearer the real one than the gap without."], "caution": "The crystal's structure or ground state is in some doubt; see the notes after the results.", "values": {"host_band_gap_eV": 1.36, "p_type_limit_above_valence_band_eV": -0.13, "n_type_limit_below_conduction_band_eV": -0.54, "growth_for_these_limits": "the best for each doping"}, "structure": {"cell": {"a": 4.773, "c": 8.145}, "sites": [["Ba", "1a", 0, 0, 0], ["Mg", "2d", "1/3", "2/3", 0.3764], ["Sb", "2d", "1/3", "2/3", 0.7316]], "relaxed_in": "r²SCAN+rVV10", "starting_structure": "a measured one from the Crystallography Open Database"}, "ground_state": {"method": "r²SCAN+rVV10", "program": "our DFT code", "energy_above_hull_meV_per_atom": 0, "magnetic_order": "none"}, "notes_on_the_results": {"notes": ["Aligned by the mean electrostatic potential, HSE06's valence-band top lies 0.17 eV below r²SCAN+rVV10's, and its conduction-band bottom 0.09 eV above r²SCAN+rVV10's, whose gap is 1.10 eV with the supercell's settings. These values leave out spin–orbit coupling, which narrows the ground state's gap by 0.21 eV. The chemical potentials are bounded by the crystal's competing phases, calculated in our DFT code with r²SCAN+rVV10 at 0 K. Any lower form of its own formula is ignored.", "p-type limit: −0.13 eV, counted from the valence-band top into the gap, and so inside the band. Only with the Fermi level there would interstitial Mg (2+) cost nothing. By HSE06's edges that is too near the edge to tell whether p-type doping is hindered. This is in the growth that favours p-type doping most, with chemical potentials, counted from the elements at 0 K, of −2.57 eV for Ba, −1.04 eV for Mg and −0.07 eV for Sb, in equilibrium with solid BaSb₂ from the Materials Project and solid BaSb₃ from the Materials Project.", "In that growth, with the Fermi level at the valence-band top, the formation energies, in the order in which the donors would pin it, are 0.27 eV for interstitial Mg (2+), 0.68 eV for Sb on Mg (2+, spin 1/2), 1.07 eV for Sb on Mg (3+), 1.11 eV for interstitial Sb (3+), 0.64 eV for Sb on Mg (+), 1.30 eV for interstitial Sb (2+, spin 1/2), 2.58 eV for the Sb vacancy (3+), 1.80 eV for interstitial Ba (2+), 4.62 eV for Mg on Sb (5+), 3.70 eV for Mg on Sb (4+, spin 1/2), 4.69 eV for Ba on Sb (5+), 4.16 eV for Ba on Sb (4+, spin 1/2), 3.15 eV for Mg on Sb (3+), 2.39 eV for the Sb vacancy (2+, spin 1/2), 1.50 eV for Sb on Ba (+), 1.72 eV for interstitial Sb (+), 3.81 eV for Mg on Sb (2+, spin 1/2), 6.02 eV for Ba on Sb (3+), 2.57 eV for the Sb vacancy (+), 6.33 eV for Ba on Sb (2+, spin 1/2), 4.53 eV for Mg on Sb (+, spin 1) and 6.95 eV for Ba on Sb (+, spin 1). Where a defect costs more at a greater charge, by these energies it never takes that charge with the Fermi level in the gap. For a lower form of Ba on Sb (3+) there is only a rough estimate from PBEsol, by which it would pin the Fermi level later. Interstitial Mg (2+) has 6 Mg at 3.12 Å, 6 Sb at 3.20 to 3.25 Å and 2 Ba at 4.12 Å.", "n-type limit: −0.54 eV, counted from the conduction-band bottom into the gap, and so inside the band. Only with the Fermi level there would the Mg vacancy (2−) cost nothing. This is in the growth that favours n-type doping most, with chemical potentials, counted from the elements at 0 K, of −1.03 eV for Ba, 0.00 eV for Mg and −1.88 eV for Sb, in equilibrium with elemental Mg and solid Ba₂MgSb₂ (structure by analogy).", "In that growth, with the Fermi level at the conduction-band bottom, the formation energies, in the order in which the acceptors would pin it, are 1.07 eV for the Mg vacancy (2−), 1.75 eV for the Ba vacancy (2−), 2.87 eV for Mg on Sb (3−), 2.33 eV for Mg on Sb (2−, spin 1/2), 4.56 eV for interstitial Sb (3−), 4.90 eV for Sb on Ba (3−), 4.25 eV for interstitial Sb (2−, spin 1/2), 2.19 eV for Mg on Sb (−, spin 1), 4.82 eV for Sb on Ba (2−, spin 1/2), 3.80 eV for Ba on Sb (−, spin 1), 4.16 eV for interstitial Sb (−) and 4.81 eV for Sb on Ba (−). Where a defect costs more at a greater charge, by these energies it never takes that charge with the Fermi level in the gap. Around the Mg vacancy (2−), its 4 nearest Sb (at first 2.89 Å away) move about 0.1 Å outwards, and its 3 nearest Mg (at first 3.41 Å away) move about 0.2 Å inwards.", "Sb on Ba (3+) and Sb on Ba (2+) are left out, since each doesn't hold that charge here, and takes electrons from the valence band or from distant atoms. The Sb vacancy (3−), the Sb vacancy (−), the Sb vacancy (2−), Sb on Ba (5−), Sb on Ba (4−), Ba on Sb (3−) and Ba on Sb (2−) are left out, since each doesn't hold that charge here, and gives electrons to the conduction band or to distant atoms. Whether a defect holds a charge was tested only in PBEsol or r²SCAN, so a state that is left out might be held with the Fermi level between r²SCAN's band edge and HSE06's. Both limits lie beyond r²SCAN's own band edges, so such a state could pin the Fermi level sooner. A hole or an electron in a wide orbital that is made of a band's own states is taken to move with that band's edge from r²SCAN to HSE06. The formation energies above include that change, which is 0.35 eV for Mg on Sb (5+), 0.09 eV for Mg on Sb (2+, spin 1/2), 0.17 eV for Mg on Sb (4+, spin 1/2) and 0.27 eV for Ba on Sb (−, spin 1).", "The remaining notes are on the crystal's structure and ground state.", "Learned potentials relaxed some other structures of this formula and put them higher, and DFT didn't calculate them, so one may still be lower."]}, "run_times": {"this_property": ["Our DFT code, r²SCAN single point, 2 runs (5 atoms): 6 s (75 k-points) and 9 s (288 k-points) on 4 vCPUs.", "Our DFT code, r²SCAN single point with band energies, 3 runs (5 atoms, 75 k-points): from 7 s (bands at 18 k-points) to 12 s (bands at 68 k-points) on 4 vCPUs (AMD EPYC), summing to 30 s.", "Our DFT code, HSE06 single point with band energies (5 atoms, 144 k-points, bands at 2 k-points): 50 s on 16 vCPUs (AMD EPYC).", "Our DFT code, r²SCAN single point with band energies (5 atoms, 144 k-points, bands at 4 k-points): 7 s on 4 vCPUs (AMD EPYC).", "Our DFT code, r²SCAN DFPT Γ-point phonons, permittivity and Born charges with their ground state (5 atoms, 144 k-points, 405-point k-mesh for the density and further k-points of its own for the field's response): 33 s on 16 vCPUs (AMD EPYC).", "pydefect, finite-size charge corrections, 130 runs: 1 to 3 s each on 4 vCPUs, summing to 4.7 min.", "Its runs, timed or not, include those on the perfect crystal, and any on an element, but not those behind its hull of competing phases."]}}